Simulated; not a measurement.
{"formula": "Tl2ZrSi3O9", "space_group": "P6_3/m", "property": "relaxed structure and formation energy", "method": {"name": "r²SCAN", "program": "our DFT code", "known_error": "On oxides and halides in our tests, it missed measured formation enthalpies by 0.07 eV per atom and volumes by 1% on average. Its competing phases and elements may have used any of our builds. Put on one zero, their energies agreed within 0.13 meV per atom in nine of ten, but about one magnetic run in fifty ended in another state."}, "notes": ["A learned potential took the relaxation's first steps, and DFT finished it. No distortion of lower symmetry was looked for, except any that an order of spins or orbitals brings, so the crystal may be unstable against one.", "The values with spin–orbit coupling rest on a further run, with no atom moved. All the others leave it out. In our tests on six compounds, our DFT code and VASP differed by 0.01 eV per atom on average in the coupling's effect on the formation energy.", "The hull is built from a list of measured and predicted phases of these elements, in the same method. Most of those were relaxed by a learned potential and then loosely by DFT, which in a few left the potential's cell as it was.", "In our tests the cohesive energies of 22 transition metals missed by 0.4 eV per atom on average, and a compound carries its elements' errors in proportion.", "Without spin–orbit coupling, which lowers free atoms of Tl, Pb, Bi and Po, the cohesive energy is too high.", "A label such as O1 counts that element's sites, in the structure's order.", "The formation energy is relative to hcp Tl, ω-Zr (lower in r²SCAN than its usual form), diamond Si and O₂ molecules.", "Our list of phases has no other structure of this formula, so none was compared.", "The gap in r²SCAN is typically 20 to 30% too narrow, by our tests.", "With spin–orbit coupling a gap in r²SCAN is usually too narrow, so it needn't be nearer the real one than the gap without."], "values": {"formation_energy_eV_per_atom": -2.774, "energy_above_hull_meV_per_atom": 0, "cohesive_energy_eV_per_atom": 6.07, "band_gap_eV": 3.78, "gap_is_direct": false, "least_direct_gap_eV": 3.79, "density_g_per_cm3": 5.53, "volume_Å3_per_atom": 14.58, "magnetic_order": "none", "formation_energy_with_spin_orbit_eV_per_atom": -2.749, "band_gap_with_spin_orbit_eV": 3.58, "least_direct_gap_with_spin_orbit_eV": 3.59, "dimensions_of_bonding": 3, "is_polar": false, "nearest_neighbours_Å": {"Si–O": 1.6, "Zr–O": 2.09, "Tl–O": 2.89}, "neighbours": {"Tl": "9 O (3 at 2.89, 3 at 3.18 and 3 at 3.26 Å) [3 more O at 3.52 Å]", "Zr": "6 O at 2.09 Å [ZrO₆ octahedron]", "Si": "4 O (2 at 1.60 and 2 at 1.65 Å) [SiO₄ tetrahedron, angles 106 to 116°]", "O1": "2 Si at 1.65 Å (134° apart) and 2 Tl at 3.26 Å", "O2": "1 Si at 1.60 Å, 1 Zr at 2.09 Å (Si–O–Zr 143°) and 2 Tl at 2.89 and 3.18 Å"}, "shortest_distances_of_other_pairs_Å": {"Si–Si": 3.03, "Zr–Si": 3.51, "Tl–Si": 3.63, "Tl–Tl": 3.89}, "lowest_mixture_of_other_formulas": [{"formula": "Tl4Si5O12", "space_group": "C2/c", "share_of_atoms": 0.467, "formation_energy_eV_per_atom": -2.42, "structure_is_from": "the Materials Project"}, {"formula": "ZrSiO4", "space_group": "I4_1/amd", "share_of_atoms": 0.267, "formation_energy_eV_per_atom": -3.422, "structure_is_from": "the Materials Project"}, {"formula": "Tl2ZrSi2O7", "space_group": "P2_1/m", "share_of_atoms": 0.267, "formation_energy_eV_per_atom": -2.689, "structure_is_by_analogy": true}], "energy_above_that_mixture_meV_per_atom": -15}, "structure": {"cell": {"a": 7.02, "c": 10.248}, "sites": [["Tl", "4f", "1/3", "2/3", 0.06], ["Zr", "2b", 0, 0, 0], ["Si", "6h", 0.388, 0.1306, 0.25], ["O", "6h", 0.4901, 0.3987, 0.25], ["O", "12i", 0.0252, 0.7703, 0.6175]], "relaxed_in": "r²SCAN", "before_relaxation": {"source": "a guess, made by putting other elements into another crystal's structure, and relaxing or resizing it with learned potentials", "space_group": "P6_3/m", "cell": {"a": 7.042, "c": 10.21}, "sites": [["Tl", "4f", "1/3", "2/3", 0.0627], ["Zr", "2b", 0, 0, 0], ["Si", "6h", 0.3881, 0.1318, 0.25], ["O", "6h", 0.4911, 0.3996, 0.25], ["O", "12i", 0.0263, 0.771, 0.6173]]}}, "notes_on_the_results": {"notes": ["Through its 9 O, Tl shares a face with 1 Tl, edges with 3 Tl, 3 Zr and 3 Si, and corners with 6 Si. Through its 6 O, Zr shares edges with 6 Tl, and corners with 6 Si. Through its 4 O, Si shares edges with 2 Tl, and corners with 4 Tl, 2 Zr and 2 Si (Si–O–Si 134°).", "The relaxed crystal is itself among the listed phases, one built by analogy with a form of Cs₂ZrSi₃O₉.", "No moments survive from a start with parallel spins.", "The band gap is indirect, from M to Γ. The least direct gap lies at Γ."]}, "run_times": {"relaxation_and_ground_state": ["The learned potential PET-MAD, first guess at the structure, which DFT may not use (30 atoms): 10 s on 4 vCPUs (AMD EPYC).", "Our DFT code, r²SCAN single point (30 atoms, 48 k-points, spin-polarised): 16 s on 16 vCPUs (Intel Xeon).", "Our DFT code, r²SCAN single point (30 atoms, 18 k-points): 17 s on 4 vCPUs (Intel Xeon).", "Our DFT code, r²SCAN relaxation, 2 runs (30 atoms): 21 s (48 k-points, 5 steps) and 24 s (108 k-points, 2 steps) on 16 vCPUs (Intel Xeon).", "Our DFT code, r²SCAN single point with band energies, 2 runs (30 atoms, 48 k-points): 10 s (bands at 10 k-points) and 14 s (bands at 24 k-points) on 16 vCPUs (Intel Xeon).", "Our DFT code, r²SCAN+SOC single point with band energies, 2 runs (30 atoms, 18 k-points): 15 s (bands at 8 k-points) and 16 s (with a search for the band edges over many further k-points) on 16 vCPUs (Intel Xeon).", "Together these used 33 vCPU-minutes."]}}